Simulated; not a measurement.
{"formula": "RbSrCl3", "space_group": "Pnma", "property": "lattice thermal conductivity", "of": {"temperature_K": 600}, "method": {"name": "the phonons' Boltzmann equation with three-phonon, four-phonon and isotope scattering, and wave-like tunnelling between branches, on forces from r²SCAN+rVV10", "program": "The DFT code, phono3py 4.13 and FourPhonon 1.3, with our own scripts for the force constants", "known_error": "In our tests near 300 K, some in PBEsol, crystals that were too anharmonic for this method or had imaginary modes came out at 0.3 to 4 times the measured value."}, "notes": ["The crystal is taken as perfectly ordered, and any mixing of its elements on one kind of site, as in a solid solution, would usually lower the conductivity, and greatly if their masses differ widely.", "An element's sites are numbered in the order in which the structure lists them.", "Wavevectors q are in the reciprocal axes of the conventional cell.", "The remaining notes are on the crystal's structure and ground state.", "The gap of a halide in r²SCAN+rVV10 is typically 25 to 35% too narrow, by our tests."], "caution": "Some of these results are doubtful; see the notes after them.", "structure": {"cell": {"a": 7.98, "b": 10.88, "c": 7.514}, "sites": [["Rb", "4c", 0.0733, 0.25, 0.4746], ["Sr", "4a", 0, 0, 0], ["Cl", "4c", 0.4646, 0.25, 0.6088], ["Cl", "8d", 0.1981, 0.5558, 0.6918]], "relaxed_in": "r²SCAN+rVV10", "starting_structure": "a calculated one from the Materials Cloud three-dimensional crystals database, as copied in the data set Massive Atomic Diversity"}, "values": {"conductivity_W_per_m_K": null}, "ground_state": {"method": "r²SCAN+rVV10", "program": "dft", "energy_above_hull_meV_per_atom": 33, "magnetic_order": "none"}, "notes_on_the_results": {"notes": ["The conductivity isn't settled, since in displacements as large as thermal motion's at 600 K the cubic forces are 40.9% of the harmonic ones, and we trust force constants of the lattice at rest only up to 30%. The fitted force constants give no imaginary phonon.", "Its phonons' widths are on average 36.0% of their frequencies, counting none as over 100%, where we trust this perturbation theory only up to 8%. Without four-phonon scattering, whose calculated rates are unsure once they are so high, the mean width would be 13.0%. The solution itself came to 0.34 W/(m K), as a mean over directions. That and the figures below may be far off, and count as no values. In our tests, crystals that were too anharmonic mostly came out at 0.4 to 0.9 times their measured conductivities, but CuI at 4 times. The force constants were fitted to the forces in 70 randomly displaced supercells, with Born charges found by perturbation theory with r²SCAN.", "By direction, the solution came to 0.35 W/(m K) along a, 0.36 along b and 0.32 along c.", "The heat capacity is 1.26 MJ/(m³ K). In displacements as large as classical thermal motion's, the cubic forces are 41% of the harmonic ones. The strongest bonds set that figure, which says little of a loosely held atom. Over all the modes, most of which carry little heat, the phonons' widths are on average 36.0% of their frequencies, and would be 13.0% without four-phonon scattering. Four-phonon collisions make 46% of the scattering of those that carry the heat.", "Half of the heat is carried by phonons below 83 cm⁻¹, and nine tenths below 175, in a spectrum that reaches 261 and whose widest gap runs from 182 to 197. Half is carried by free paths of over 0.40 nm, in modes that hold 5.7% of the heat capacity. Half is carried by phonons that are faster than 1.4 km/s, and half by those that live longer than 0.27 ps. These medians follow whichever modes still carry the heat, so more scattering can raise them.", "By frequency, in steps of 25 cm⁻¹ from zero, the shares of the heat are 28, 14, 6, 10, 6, 11, 15, 0 and 5%, with 4% above 225. By branch, counted from the lowest at each wavevector, the first 6 carry 12, 10, 10, 3, 1 and 1%, and the other 54 together 62%.", "These are the 8 modes with the largest shares of the heat on this mesh of 315 wavevectors, each with its number of equivalent wavevectors, its frequency, speed and lifetime, and their joint share: branch 3 at q = (1/7, 0, 0), ×2, 23 cm⁻¹, 3.7 km/s, 2.6 ps, 3.2%; branch 1 at q = (1/7, 0, 1/9), ×4, 11 cm⁻¹, 1.6 km/s, 6.5 ps, 2.3%; branch 3 at q = (0, 1/5, 0), ×2, 22 cm⁻¹, 3.3 km/s, 1.8 ps, 1.9%; branch 1 at q = (1/7, 0, 0), ×2, 11 cm⁻¹, 1.8 km/s, 6.3 ps, 1.7%; branch 2 at q = (0, 1/5, 0), ×2, 11 cm⁻¹, 1.8 km/s, 5.9 ps, 1.7%; branch 3 at q = (1/7, 0, 1/9), ×4, 28 cm⁻¹, 3.2 km/s, 1.0 ps, 1.5%; branch 2 at q = (1/7, 1/5, 0), ×4, 18 cm⁻¹, 1.8 km/s, 2.9 ps, 1.4%; branch 4 at q = (1/7, 1/5, 0), ×4, 30 cm⁻¹, 3.2 km/s, 0.93 ps, 1.4%. The modes nearest Γ also stand for the longer waves that the mesh misses, so their shares, and those of the lowest frequencies, depend on the mesh. The four-phonon rates are sampled at random, so the lifetime and share of a mode that is scattered mostly that way can be far off.", "It would be 30% higher without four-phonon scattering, the same with one isotope of each element, and the same by relaxation times, which treat every collision as resisting the flow. Tunnelling between modes gives 74% of it, or 0.25 W/(m K), which is left out of the shares of the heat above. Our own correction for the longest sound waves, which phono3py's mesh samples poorly, gives 3% of the conductivity. In grains of 100 nm, whose walls scatter every phonon, it is 0.34 W/(m K), or 100% as much. That includes 0.25 W/(m K) of tunnelling, which was calculated again with the walls' scattering added to the modes' widths. Of the heat in those grains, tunnelling aside, half is carried below 86 cm⁻¹ and nine tenths below 178, and the lowest three branches carry 32%. With tunnelling, the conductivity within such a grain is 0.35 W/(m K) along a, 0.36 along b and 0.32 along c. Tunnelling isn't calculated again for the mean values without four-phonon scattering and with one isotope of each element, but is held at 0.25 W/(m K).", "By the fitted force constants, the lowest optical mode at Γ is 26 cm⁻¹, with 44% of its kinetic energy on Cl (42% on Cl2), 36% on Rb and 20% on Sr; and the lowest mode of the waves that double the cell, at q = (0, 1/2, 1/2), is 17 cm⁻¹, with 49% of its kinetic energy on Cl (27% on Cl1 and 22% on Cl2), 38% on Rb and 13% on Sr. Under 40 cm⁻¹ the fit can be off by tens of cm⁻¹, and can hide a weak instability. A mode can be low because its atoms are heavy, so these shares needn't show which atom is held most loosely.", "At 600 K its phonons are strongly damped. Heat then also shifts their frequencies, which is left out, and can change the value by a third or more.", "A separate calculation of its harmonic spectrum, by frozen waves, found no imaginary mode at its own wavevectors."]}, "run_times": {"this_property": ["Drawing of randomly displaced supercells: 1 s on 4 vCPUs (AMD EPYC).", "r²SCAN+rVV10 single point, 74 runs: from 7 s (80 atoms, 1 k-point) to 33 s (100 atoms, 4 k-points) on 16 vCPUs (AMD EPYC), summing to 19 min.", "r²SCAN DFPT permittivity and Born charges with their ground state (20 atoms, 3×3×3 k-mesh, further k-points of its own for the field's response): 17 s on 16 vCPUs (AMD EPYC).", "phono3py and FourPhonon, phonon Boltzmann transport with three-phonon scattering and randomly sampled four-phonon processes, after a fit of force constants to given forces (20 atoms, 315 three-phonon q-points): 5.4 min on 16 vCPUs (AMD EPYC).", "Together these used 6.6 vCPU-hours."]}}